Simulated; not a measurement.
{"formula": "Ba3GaSb3", "space_group": "Pnma", "property": "band gap", "method": {"name": "HSE06, without phonons or spin–orbit coupling, but for the values that name the coupling", "program": "dft", "known_error": "In our tests on 27 semiconductors to which it gave under 1 eV, HSE06 missed the measured gap by 0.2 eV on average."}, "notes": ["The change that spin–orbit coupling makes to the gap is from HSE06 made self-consistent with it.", "HSE06's band edges weren't searched for again with the coupling, so its gap with that may really be narrower.", "In our tests on 16 gaps under 4 eV, HSE06 with the coupling was 0.2 eV narrower than measured on average, and it can be 1 eV narrower in an ionic crystal."], "caution": "The crystal's structure or ground state is in some doubt; see the notes after the results.", "values": {"band_gap_eV": 0.83, "gap_type": "direct", "valence_top_at": "Γ", "conduction_bottom_at": "Γ", "least_direct_gap_eV": 0.83, "band_gap_with_spin_orbit_eV": 0.61, "least_direct_gap_with_spin_orbit_eV": 0.61}, "structure": {"cell": {"a": 14.139, "b": 21.175, "c": 7.158}, "sites": [["Ba", "4c", 0.0165, 0.25, 0.176], ["Ba", "4c", 0.2346, 0.25, 0.6995], ["Ba", "8d", 0.0094, 0.0768, 0.7708], ["Ba", "8d", 0.2378, 0.0768, 0.3048], ["Ga", "8d", 0.1264, 0.6634, 0.5153], ["Sb", "4c", 0.2681, 0.25, 0.209], ["Sb", "4c", 0.4809, 0.25, 0.8195], ["Sb", "8d", 0.0126, 0.5897, 0.7304], ["Sb", "8d", 0.241, 0.5898, 0.3014]], "relaxed_in": "r²SCAN+rVV10", "starting_structure": "a calculated one from the Materials Project"}, "ground_state": {"method": "r²SCAN+rVV10", "program": "dft", "energy_above_hull_meV_per_atom": 0, "band_gap_eV": 0.57, "band_gap_with_spin_orbit_eV": 0.38, "magnetic_order": "none"}, "notes_on_the_results": {"notes": ["The remaining notes are on the crystal's structure and ground state.", "The ground state's band edges weren't searched for again with spin–orbit coupling, so its gap with that may be too wide."]}, "run_times": {"this_property": ["HSE06 single point (56 atoms, 4 k-points): 43 s on 32 vCPUs (AMD EPYC).", "HSE06+SOC single point (56 atoms, 4 k-points): 6.7 min on 32 vCPUs (AMD EPYC).", "Together these used 4.0 vCPU-hours."]}}